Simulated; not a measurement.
{"formula": "GeO2", "space_group": "P3_121", "property": "a calculation that gave no result", "of": {"calculation": "a search for hops corrected by DFT", "settings": {"ion": "O", "by": "vacancy", "directions": 1}}, "method": {"name": "a search for hops corrected by DFT, for the crystal as relaxed in r²SCAN", "program": "UPET 0.3.1, and the DFT code"}, "notes": ["The remaining notes are on the crystal's structure and ground state.", "A real form can lie above another if it is made at high pressure or temperature. DFT can also misrank two forms, as r²SCAN puts rutile above anatase, and hcp Co above bcc.", "The gap in r²SCAN is typically 20 to 30% too narrow, by our tests."], "structure": {"cell": {"a": 4.988, "c": 5.675}, "sites": [["Ge", "3a", 0.451, 0, "1/3"], ["O", "6c", 0.093, 0.6968, 0.4232]], "relaxed_in": "r²SCAN", "starting_structure": "a measured one from the Crystallography Open Database"}, "ground_state": {"method": "r²SCAN", "program": "dft", "energy_above_hull_meV_per_atom": 58, "magnetic_order": "none"}, "notes_on_the_results": {"notes": ["No barrier is given for O by vacancies, since DFT didn't settle the vacancy in 10 steps from the learned potential's structure. The search ran in the learned potential PET-MAD, in a supercell of 54 atoms that repeats every 8.6 Å, with the crystal's lattice held. The vacancy is made by removing O²⁻, against a uniform background charge. O has covalent bonds here, so a real vacancy may take a lower charge. Energies are counted from the vacancy's lowest form, and the potential's values, in the same supercell, are in brackets. Those come from structures that the potential relaxed and DFT didn't. The hop calculated in r²SCAN is one of 2.79 Å, with its saddle at 2.35 eV (3.48). DFT's steps broke off before they had settled the lowest vacancy, so that energy is only the last step's, and is no result. The potential's own energies, on structures that it relaxed and DFT didn't, give 3.48 eV in this supercell. Taken as they stand, DFT's give a path along a, or along a like direction in a separate row at 2.35 eV. That figure comes from a run that broke down, so it is no result. In the supercell the potential has 3.48 eV for the saddle that limits its own easiest path, and on the same structures, with no atom moved, a second potential, PET-OMat, has 3.07 eV.", "The remaining notes are on the crystal's structure and ground state.", "The crystal lies 58 meV per atom above another structure of this formula, one from the Materials Project in space group P4_2/mnm."]}, "run_times": {"this_calculation": ["The learned potential PET-MAD, relaxations and nudged elastic bands for a vacancy's hops (53 atoms, at least 7 paths, minima and saddles relaxed again with 323 atoms): 16 min on 16 vCPUs (Intel Xeon).", "The learned potential PET-MAD, finite-difference Hessian to precondition DFT's steps, 2 runs (53 atoms): 44 to 45 s each on 4 vCPUs (AMD EPYC).", "r²SCAN single point, 22 runs (53 atoms, 1 k-point, charged cell): 19 to 47 s each on 4 vCPUs (AMD EPYC), summing to 10 min.", "Together these used 5.1 vCPU-hours."]}}